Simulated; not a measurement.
{"formula": "VMo2", "space_group": "Cmcm", "property": "Bader charges", "method": {"name": "r²SCAN, with Bader's analysis of the density", "program": "our DFT code", "known_error": "In our tests on over 100 crystals, our DFT code's and VASP's mean charges of an element differed by 0.01 e in the median, and by about 0.3 e at most, in perchlorates, where our DFT code's match a calculation with all the electrons."}, "notes": ["A Bader charge is not an oxidation state: in a salt it's usually smaller, and in an alloy it also counts how the atoms share the space.", "Our own script averages the atoms' charges, and gives any maximum of the density on a bond between two like atoms of a non-metal or metalloid to those atoms.", "Electrons between the atoms, as in an electride, count as an atom's unless the density has a maximum there."], "caution": "The crystal's structure or ground state is in some doubt; see the notes after the results.", "values": {"mean_charges_e": {"V": 0.65, "Mo": -0.33}, "mean_basin_volumes_Å3": {"V": 11.1, "Mo": 16.7}}, "structure": {"cell": {"a": 4.358, "b": 9.273, "c": 4.392}, "sites": [["V", "4c", 0, 0.0826, 0.25], ["Mo", "4c", 0, 0.4168, 0.25], ["Mo", "4c", 0, 0.7515, 0.25]], "relaxed_in": "r²SCAN", "starting_structure": "a calculated one from the Alexandria database"}, "ground_state": {"method": "r²SCAN", "program": "our DFT code", "energy_above_hull_meV_per_atom": 13, "magnetic_order": "none"}, "notes_on_the_results": {"notes": ["The remaining notes are on the crystal's structure and ground state.", "The crystal lies 13 meV per atom above another structure of this formula, one from Alexandria in space group I4/mmm."]}, "run_times": {"this_property": ["Our DFT code, r²SCAN single point with Bader charges (6 atoms, 972 k-points): 32 s on 4 vCPUs (AMD EPYC)."]}}